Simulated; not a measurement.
{"series": "Guests making the same hops into vacancies of amorphous Ru₄₆W₂₈N₂₆, in which only the guest changes", "guest": "Zr", "host": "amorphous Ru₄₆W₂₈N₂₆", "what": "One Zr atom on a site of Ru or W, hopping into a vacancy of that site's element beside it. A real glass needn't diffuse by vacancies, which can close up, above all when it's warm.", "method": "Plane-wave PAW DFT in our DFT code, in neutral cells at the host's own lattice, with a Gaussian smearing of 0.1 eV and no vibrational terms. r²SCAN relaxed the atoms to about 0.025 eV/Å, and ran climbing-image elastic bands to 0.06, at the one k-point (¼, ¼, ¼) and without the program's default test that a top has only one unstable direction. Its energies are single points with a search for lower electronic states, on a shifted 2×2×2 mesh, with a smooth cutoff centred on 510 eV, and are extrapolated to no smearing. PBEsol and RPBE have the same structures, scaled to the host's volume in that functional, with no relaxation or search of their own, so a very low barrier can come out negative. They start from r²SCAN's state, or for a foreign guest from V to Ni afresh, with a moment on it.", "search": "The learned potential PET-MAD-S 1.6 tried 24 random vacancies, each with up to three of its nearest like atoms. 22 stayed open at both ends of a hop with a barrier, and each took its easiest such hop. r²SCAN ran 12 of them for the host's own atom, and these are among those that it confirmed. So they aren't a fair sample of all its sites, and probably favour that atom over a guest. A guest starts from that atom's band. The potential also relaxed three bowed paths for it, and r²SCAN ran the lowest that went another way, if that was about as low. Other neighbours' hops, and the vacancy's way back round the guest, weren't tried.", "definitions": "The substitution energy is that of exchanging a host atom for the guest, with both elements as reservoirs. It and the binding count from any lower state to which the host relaxed once its atom was put back (host_settled_by_eV). A vacancy's formation energy is against its own element too. The binding is positive where the guest makes the vacancy cheaper to form. The barrier is the path's top over its start. The activation over the host's own atom is the guest's barrier, less that atom's on the same hop and less the binding. An element's reference is its crystal, relaxed in each functional: hexagonal close-packed Zr; hexagonal close-packed Ru; body-centred cubic W. A rate is (kT/h) exp(−barrier/kT), with that prefactor assumed, for a guest that is already at the start. It ignores the hop back, and so is no rate of diffusion. Neighbours lie within 0.45 Å of the sum of the two covalent radii. Charges and volumes are Bader's, and are null where the program warned of unstable basins at or beside the guest, and for Be, whose charges proved erratic. Moments are Hirshfeld's, and in a host that is otherwise no magnet a small one on the cell alone may be an artefact. atoms_near lists those within 3.6 Å of the guest, by their x, y and z from it in Å. band is at the one k-point, and gives each image's distance of the guest from its start in Å, and its energy in eV. Of the other bands, an unfinished one was usually stopped as too high, so its top is no saddle, and one to no well ends under 0.05 eV below its top. band's_warnings are the program's own codes. estimated_change_at_a_relaxed_volume_eV comes from the pressures and the bulk modulus, and isn't included in any value.", "lab_check": "This sort of host hasn't been checked. In metallic glasses, changes between guests in the main method's mean activation over the host's own atom missed those in measured activation energies of diffusion by 105% of their size.", "known_errors": "Sites differ, and one guest's barriers in one host scatter by a median 60% of their mean. A missed path leaves a barrier too high. Twice as many bowed paths from another seed moved 48 barriers by a mean of 0.000 eV (0.0% of their mean size). Going from the one k-point to the mesh moved 1309 barriers of voids and vacancies by a mean of 0.05 eV (5% of their mean size), and a 3×3×3 mesh then moved 16 voids' barriers by a mean of 0.02 eV (1% of their mean size). VASP's r²SCAN, on the same structures, differed from 23 barriers by a mean of 0.005 eV (0.5% of their mean size). The test of a top's order left 13 voids' barriers unchanged, 12 of them in metallic glasses. Three more, in trial cells of nitrides, gave no comparison, as the repeat found a lower start. No larger cell was tried.", "the_host": {"cells": "3 periodic cells with no surface, chosen from four or five for a low energy and no strong Bragg peak, though so small a cell can be partly ordered or demixed. Learned potentials quenched them from the melt (NEP89, under 1 GPa, at about 9 and 30 K/ps; PET-MAD-S 1.6 at about 200 K/ps), with springs to keep hot anions from pairing. The learned PET-MAD-S 1.6 annealed each briefly and kept whichever of 400 or more local disturbances, swaps of unlike atoms among them, lowered it, and r²SCAN relaxed it to about zero stress. Such a glass can still settle further, and a deposited film can be more porous, less pure or crystalline.", "atoms_in_a_cell": {"N": 28, "Ru": 50, "W": 30}, "in_r²SCAN_without_spin": {"density_g_cm3": 13.04, "one_cell's_rough_bulk_modulus_GPa": 260, "states_at_the_Fermi_level_per_eV_and_atom": 0.58, "mean_Bader_charges_e": {"N": -1.32, "Ru": -0.07, "W": 1.34}}}, "over_the_hops": {"on_Ru_sites": {"substitution_energy_eV": {"count": 2, "mean": {"r²SCAN": -1.61, "PBEsol": -1.53, "RPBE": -1.51}, "r²SCAN's_range": [-2.19, -1.03], "r²SCAN's_standard_error": 0.58, "methods'_agreement_beyond_0.05_eV": {"on_each_member's_sign": {"agree": 2, "disagree": 0}, "on_each_pair's_order": {"agree": 1, "disagree": 0}}}, "binding_to_the_vacancy_eV": null, "barrier_eV": null, "activation_over_the_host's_own_atom_eV": null}, "on_W_sites": {"substitution_energy_eV": {"count": 2, "mean": {"r²SCAN": -1.94, "PBEsol": -1.77, "RPBE": -1.76}, "r²SCAN's_range": [-2.22, -1.66], "r²SCAN's_standard_error": 0.28, "methods'_agreement_beyond_0.05_eV": {"on_each_member's_sign": {"agree": 2, "disagree": 0}, "on_each_pair's_order": {"agree": 1, "disagree": 0}}}, "binding_to_the_vacancy_eV": {"count": 2, "mean": {"r²SCAN": -0.1, "PBEsol": -0.17, "RPBE": -0.12}, "r²SCAN's_range": [-0.16, -0.03], "r²SCAN's_standard_error": 0.06, "methods'_agreement_beyond_0.05_eV": {"on_each_member's_sign": {"agree": 1, "disagree": 0, "too_close_to_tell": 1}, "on_each_pair's_order": {"agree": 1, "disagree": 0}}}, "barrier_eV": {"count": 2, "mean": {"r²SCAN": 0.66, "PBEsol": 0.67, "RPBE": 0.71}, "r²SCAN's_range": [0.47, 0.86], "r²SCAN's_standard_error": 0.19, "methods'_agreement_beyond_0.05_eV": {"on_each_member's_sign": {"agree": 2, "disagree": 0}, "on_each_pair's_order": {"agree": 1, "disagree": 0}}}, "activation_over_the_host's_own_atom_eV": {"count": 2, "mean": {"r²SCAN": -0.54, "PBEsol": -0.45, "RPBE": -0.48}, "r²SCAN's_range": [-0.66, -0.42], "r²SCAN's_standard_error": 0.12, "methods'_agreement_beyond_0.05_eV": {"on_each_member's_sign": {"agree": 2, "disagree": 0}, "on_each_pair's_order": {"agree": 1, "disagree": 0}}}}}, "hops": [{"hop": 1, "cell": 1, "between_sites_of": "W", "barrier_eV": {"r²SCAN": 0.47, "PBEsol": 0.43, "RPBE": 0.59}, "end_over_start_eV": {"r²SCAN": -0.61, "PBEsol": -0.59, "RPBE": -0.16}, "substitution_energy_eV": {"r²SCAN": -1.66, "PBEsol": -1.49, "RPBE": -1.49}, "binding_to_the_vacancy_eV": {"r²SCAN": -0.03, "PBEsol": 0.06, "RPBE": -0.05}, "activation_over_the_host's_own_atom_eV": {"r²SCAN": -0.66, "PBEsol": -0.65, "RPBE": -0.6}, "barrier_of_the_host's_own_atom_eV": {"r²SCAN": 1.16, "PBEsol": 1.02, "RPBE": 1.23}, "vacancy's_formation_energy_with_no_guest_eV": {"PBEsol": 1.94, "RPBE": 1.07}, "log10_of_the_hop's_rate_per_s": {"100 °C": {"r²SCAN": 6.5, "PBEsol": 7.1, "RPBE": 5.0, "spread": 2.1}, "400 °C": {"r²SCAN": 9.6, "PBEsol": 9.9, "RPBE": 8.8, "spread": 1.1}}, "in_r²SCAN": {"with_no_vacancy": {"distance_from_the_site_Å": 0.3, "neighbours": {"N": {"count": 2, "shortest_Å": 2.08, "mean_Å": 2.13}, "Ru": {"count": 10, "shortest_Å": 2.77, "mean_Å": 3.04}, "W": {"count": 4, "shortest_Å": 2.92, "mean_Å": 3.38}}, "charge_e": 1.86, "volume_Å³": 12.2, "moment_μB": 0.0}, "at_the_start": {"neighbours": {"N": {"count": 2, "shortest_Å": 2.05, "mean_Å": 2.09}, "Ru": {"count": 8, "shortest_Å": 2.77, "mean_Å": 3.02}, "W": {"count": 3, "shortest_Å": 2.89, "mean_Å": 3.29}}, "charge_e": 1.87, "volume_Å³": 12.8, "moment_μB": 0.0}, "at_the_top": {"neighbours": {"N": {"count": 3, "shortest_Å": 2.04, "mean_Å": 2.3}, "Ru": {"count": 6, "shortest_Å": 2.79, "mean_Å": 3.06}, "W": {"count": 3, "shortest_Å": 2.91, "mean_Å": 3.02}}, "charge_e": 1.92, "volume_Å³": 13.1, "moment_μB": 0.0}, "moving_most_across_the_top": "the guest", "at_the_end": {"neighbours": {"N": {"count": 5, "shortest_Å": 2.08, "mean_Å": 2.22}, "Ru": {"count": 2, "shortest_Å": 2.95, "mean_Å": 3.07}, "W": {"count": 6, "shortest_Å": 3.0, "mean_Å": 3.27}}, "charge_e": 2.14, "volume_Å³": 12.4, "moment_μB": 0.0}, "jump_Å": 2.92, "neighbours_left_behind": 8, "other_atoms_that_moved_over_1_Å": [], "band": [[0.0, 0.0], [0.4, 0.19], [1.0, 0.55], [1.6, 0.38], [2.0, 0.15], [2.4, -0.25], [2.8, -0.56], [2.8, -0.6], [2.9, -0.58], [2.9, -0.63]], "band's_warnings": ["neb_end_point"], "moved_with_spin": false, "rise_in_the_cell's_pressure_from_start_to_top_GPa": -1.01, "estimated_change_at_a_relaxed_volume_eV": {"barrier": 0.0}}}, {"hop": 2, "cell": 1, "between_sites_of": "W", "barrier_eV": {"r²SCAN": 0.86, "PBEsol": 0.92, "RPBE": 0.84}, "end_over_start_eV": {"r²SCAN": -0.84, "PBEsol": -0.64, "RPBE": -0.63}, "substitution_energy_eV": {"r²SCAN": -2.22, "PBEsol": -2.06, "RPBE": -2.04}, "binding_to_the_vacancy_eV": {"r²SCAN": -0.16, "PBEsol": -0.4, "RPBE": -0.19}, "activation_over_the_host's_own_atom_eV": {"r²SCAN": -0.42, "PBEsol": -0.25, "RPBE": -0.36}, "barrier_of_the_host's_own_atom_eV": {"r²SCAN": 1.44, "RPBE": 1.39}, "log10_of_the_hop's_rate_per_s": {"100 °C": {"r²SCAN": 1.3, "PBEsol": 0.5, "RPBE": 1.6, "spread": 1.1}, "400 °C": {"r²SCAN": 6.7, "PBEsol": 6.3, "RPBE": 6.9, "spread": 0.6}}, "in_r²SCAN": {"with_no_vacancy": {"distance_from_the_site_Å": 0.1, "neighbours": {"N": {"count": 3, "shortest_Å": 2.15, "mean_Å": 2.21}, "Ru": {"count": 9, "shortest_Å": 2.73, "mean_Å": 3.02}, "W": {"count": 5, "shortest_Å": 2.99, "mean_Å": 3.16}}, "charge_e": 1.91, "volume_Å³": 11.2, "moment_μB": 0.0}, "at_the_start": {"neighbours": {"N": {"count": 3, "shortest_Å": 2.03, "mean_Å": 2.12}, "Ru": {"count": 8, "shortest_Å": 2.8, "mean_Å": 3.05}, "W": {"count": 3, "shortest_Å": 3.09, "mean_Å": 3.15}}, "charge_e": 2.04, "volume_Å³": 11.6, "moment_μB": 0.0}, "at_the_top": {"neighbours": {"N": {"count": 4, "shortest_Å": 1.98, "mean_Å": 2.24}, "Ru": {"count": 7, "shortest_Å": 2.91, "mean_Å": 3.21}, "W": {"count": 3, "shortest_Å": 3.26, "mean_Å": 3.29}}, "charge_e": 2.1, "volume_Å³": 12.9, "moment_μB": 0.0, "atoms_near": "N 1.18 -1.51 0.50; N 0.95 1.80 -0.23; N -1.89 0.30 -0.84; N -1.22 -2.47 -0.71; Ru 1.86 1.63 1.53; Ru -0.44 2.84 0.88; Ru -2.73 -1.34 0.03; Ru 0.07 -2.31 -2.23; Ru 0.04 -3.14 0.82; W -1.84 -0.41 -2.66; W -2.63 1.94 -0.07; N 2.31 0.22 -2.31; W 2.02 -1.58 2.13; Ru -0.52 1.83 -2.79"}, "moving_most_across_the_top": "the guest", "at_the_end": {"neighbours": {"N": {"count": 4, "shortest_Å": 2.06, "mean_Å": 2.14}, "Ru": {"count": 7, "shortest_Å": 2.77, "mean_Å": 3.2}, "W": {"count": 5, "shortest_Å": 3.1, "mean_Å": 3.52}}, "charge_e": 2.2, "volume_Å³": 11.6, "moment_μB": 0.0}, "jump_Å": 2.22, "neighbours_left_behind": 6, "other_atoms_that_moved_over_1_Å": [], "band": [[0.0, 0.0], [0.1, 0.05], [0.4, 0.31], [0.6, 0.63], [1.0, 0.87], [1.3, 0.66], [1.6, 0.29], [1.8, -0.24], [2.0, -0.63], [2.2, -0.78], [2.2, -0.84]], "moved_with_spin": false, "rise_in_the_cell's_pressure_from_start_to_top_GPa": 0.68, "estimated_change_at_a_relaxed_volume_eV": {"barrier": -0.02}}}, {"hop": 3, "cell": 2, "between_sites_of": "Ru", "no_barrier": "From both sites the guest relaxed to within 1 Å of one place, so it makes no hop between them.", "no_binding": "The guest's places with and without the vacancy are 1.9 Å apart, so the difference between two sites would count as binding.", "doubts": ["At the start, the guest lies over 1 Å from its place in the hop of the host's own atom."], "substitution_energy_eV": {"r²SCAN": -1.03, "PBEsol": -0.91, "RPBE": -0.98}, "barrier_of_the_host's_own_atom_eV": {"r²SCAN": 1.18, "PBEsol": 1.12, "RPBE": 1.26}, "vacancy's_formation_energy_with_no_guest_eV": {"r²SCAN": 0.17, "PBEsol": 0.48, "RPBE": 0.08}, "in_r²SCAN": {"with_no_vacancy": {"distance_from_the_site_Å": 0.3, "neighbours": {"N": {"count": 1, "shortest_Å": 2.09, "mean_Å": 2.09}, "Ru": {"count": 10, "shortest_Å": 2.6, "mean_Å": 2.99}, "W": {"count": 4, "shortest_Å": 2.88, "mean_Å": 3.13}}, "charge_e": 1.68, "volume_Å³": 11.9, "moment_μB": 0.0}, "at_the_start": {"neighbours": {"N": {"count": 3, "shortest_Å": 2.12, "mean_Å": 2.29}, "Ru": {"count": 7, "shortest_Å": 2.74, "mean_Å": 3.02}, "W": {"count": 4, "shortest_Å": 3.02, "mean_Å": 3.19}}, "charge_e": 1.9, "volume_Å³": 12.5, "moment_μB": 0.0}}}, {"hop": 4, "cell": 3, "between_sites_of": "Ru", "no_barrier": "The guest hardly rests at its start, as its path rises by under 0.05 eV, on the band or in the single points.", "no_binding": "The pair falls from its start with hardly any barrier, so that is no resting place.", "doubts": ["Some of these results are doubtful; see the notes after them."], "substitution_energy_eV": {"r²SCAN": -2.19, "PBEsol": -2.16, "RPBE": -2.04}, "barrier_of_the_host's_own_atom_eV": {"r²SCAN": 0.61, "PBEsol": 0.64, "RPBE": 0.46}, "host_settled_by_eV": {"r²SCAN": 0.34}, "in_r²SCAN": {"with_no_vacancy": {"distance_from_the_site_Å": 0.3, "neighbours": {"N": {"count": 2, "shortest_Å": 2.13, "mean_Å": 2.22}, "Ru": {"count": 6, "shortest_Å": 2.63, "mean_Å": 2.84}, "W": {"count": 5, "shortest_Å": 2.86, "mean_Å": 3.07}}, "charge_e": 1.72, "volume_Å³": 11.8, "moment_μB": 0.0}, "at_the_start": {"neighbours": {"N": {"count": 2, "shortest_Å": 2.17, "mean_Å": 2.2}, "Ru": {"count": 6, "shortest_Å": 2.56, "mean_Å": 3.03}, "W": {"count": 5, "shortest_Å": 2.81, "mean_Å": 3.07}}, "charge_e": 1.71, "volume_Å³": 12.7, "moment_μB": 0.0, "atoms_near": "N -0.53 -0.50 -2.04; N -1.97 -0.96 0.45; Ru -0.55 2.50 -0.13; Ru 2.50 -0.37 -1.04; W -2.51 0.25 -1.25; Ru 1.99 1.90 0.65; W -1.04 -1.88 2.04; Ru 0.81 -2.11 -1.96; W 1.37 -2.61 0.71; W 2.50 -0.27 1.86; N 0.94 -1.62 2.55; W 1.78 2.24 -1.87; Ru 1.19 0.12 -3.30; Ru -2.79 -0.06 2.14; N -0.61 -3.44 0.77"}}, "notes_on_the_results": {"doubts": ["The host settled by 0.3 eV around this guest, so its cell is no longer quite the one that other guests met."]}}], "run_times": ["r²SCAN relaxations and elastic bands in our DFT code, for a hop into a vacancy, 3 runs (107 atoms): 35 to 79 s each on one H200.", "searches for lower electronic states, and single points in r²SCAN, PBEsol and RPBE, in our DFT code, 6 runs (107 to 108 atoms): 39 to 167 s each on one H200.", "a search for paths on the learned potential PET-MAD-S 1.6, 4 runs (107 atoms): 73 to 666 s each on 4 vCPUs (AMD EPYC).", "r²SCAN relaxations and elastic bands in our DFT code, for a hop into a vacancy, 5 runs (107 atoms): 22 to 48 s each on one H100.", "searches for lower electronic states, and single points in r²SCAN, PBEsol and RPBE, in our DFT code, 10 runs (107 to 108 atoms): 36 to 137 s each on one H100.", "r²SCAN relaxations in our DFT code, of a guest on the host's site, 4 runs (108 atoms): 215 to 373 s each on 8 vCPUs (AMD EPYC 9755).", "r²SCAN relaxation of an element's crystal in our DFT code, 3 runs (1 to 2 atoms): 9 to 12 s each on 8 vCPUs (AMD EPYC).", "PBEsol relaxation of an element's crystal in our DFT code, 3 runs (1 to 2 atoms): 7 to 9 s each on 8 vCPUs (AMD EPYC).", "RPBE relaxation of an element's crystal in our DFT code, 3 runs (1 to 2 atoms): 8 to 9 s each on 8 vCPUs (AMD EPYC)."]}